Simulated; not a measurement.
{"material": "amorphous Si₀.₈Tm₀.₂O₁.₉ on In₂AsP", "family": "amorphous insulators on silicon, germanium and other cubic channels", "design": {"channel": "In2AsP", "host": "Si", "guest": "Tm", "share": 0.2, "nitrogen": 0}, "what": "one cell of amorphous Si₀.₈Tm₀.₂O₁.₉", "formula": "Tm8O76Si32", "method": "Quenched from the melt with the learned potential PET-MAD, which also gave the vibrations, and relaxed with its cell in r²SCAN (our DFT code). The gap with vibrations is from one snapshot, so its difference from the gap at rest is noisy. A gap is at Γ. It passes over one filled level for every 20 anions, and up to as many empty ones that are spread over fewer than ten atoms. The optical permittivity is from r²SCAN in VASP.", "check_against_measurements": {"summary": "This method failed its check, against internal photoemission from one group on 12 channels and photoemission from seven groups on silicon. Between channels, a change in the insulator's conduction edge over the channel's valence edge was 0.68 eV off (root mean square), where 0.5 was allowed and predicting no change gives 0.70. A change of insulator was 0.69 eV off for electrons, against 0.64, and 0.87 for holes, against 0.92. Without silica, both were about twice as far off as predicting no change. Against internal photoemission, the conduction edges of insulators other than silica lay 0.5 eV too low on silicon, on average, and 0.5 eV too high on germanium. Barriers for holes were 0.7 eV too high on average, and Al₂O₃'s and HfO₂'s on silicon 0.9 to 2.3 eV too high. Nine of the alloy channels weren't compared, SiGe among them. The channel's gap, which the barrier for electrons subtracts, is unchecked, as are the density, the permittivity and the bonds.", "properties": {}}, "known_limit": "Where our DFT code holds a lanthanide's 4f shell in the core, it uses pslibrary's PAW files with an added f projector. That projector was set by agreement with VASP, so a repeat in VASP isn't wholly independent.", "caveats": ["The learned potential treated Tm as Lu. DFT has Tm with its 4f shell in the core, so the edges leave out any 4f levels.", "By our own rule, a cell is partly crystallised if its cations' strongest Bragg peak is over half a perfect crystal's. Glassy ones have 0.15 to 0.4 of it, and some lie between.", "The hybrid's gaps of these glasses can miss those of real films by about 2 eV either way. Silica's is 9.9 eV against a measured 8.9 (Afanas'ev and Stesmans, 2000)."], "quench_ps": 13.8, "partly_crystallised": false, "density_g_cm3": 3.452, "optical_permittivity_zz": 2.388, "gap_ev": {"r2scan": 5.141, "hse06": 6.234, "dielectric_dependent_pbe0": 8.693, "dielectric_dependent_pbe0_with_vibrations": 8.448}, "cations": {"Si": {"anions_around": 4.062, "median_bond_angstrom": 1.628}, "Tm": {"anions_around": 6.25, "median_bond_angstrom": 2.285}}, "largest_force_left_ev_angstrom": 0.037, "structure_from_learned_potential": {"lattice_angstrom": [[11.847, 0.0, 0.0], [0.0, 11.847, 0.0], [0.0, 0.0, 11.847]], "sites_fractional": [["O", 0.5576, 0.668, 0.5441], ["O", 0.0884, 0.888, 0.9927], ["O", 0.9959, 0.5385, 0.4673], ["O", 0.2868, 0.1036, 0.9022], ["Si", 0.5767, 0.8355, 0.859], ["Si", 0.7714, 0.7625, 0.3644], ["Si", 0.8024, 0.3221, 0.821], ["Si", 0.9511, 0.4654, 0.36], ["O", 0.2664, 0.1768, 0.3507], ["O", 0.3647, 0.7121, 0.6689], ["O", 0.1495, 0.6721, 0.598], ["Si", 0.8282, 0.235, 0.365], ["O", 0.7736, 0.6961, 0.4971], ["O", 0.9038, 0.9122, 0.8001], ["Si", 0.0554, 0.3681, 0.8169], ["Tm", 0.4547, 0.1527, 0.8533], ["Si", 0.621, 0.4451, 0.7088], ["O", 0.0519, 0.4477, 0.7102], ["O", 0.3196, 0.7734, 0.2509], ["Si", 0.1693, 0.1412, 0.841], ["O", 0.1473, 0.0516, 0.7378], ["Si", 0.2227, 0.209, 0.2291], ["O", 0.514, 0.9514, 0.8003], ["Si", 0.4084, 0.3402, 0.6279], ["O", 0.4862, 0.7129, 0.121], ["O", 0.3246, 0.4471, 0.6276], ["Si", 0.2342, 0.0137, 0.6392], ["O", 0.1864, 0.5233, 0.0947], ["O", 0.6312, 0.4605, 0.2316], ["O", 0.8457, 0.5211, 0.2919], ["O", 0.5734, 0.7755, 0.7174], ["O", 0.3248, 0.8788, 0.0609], ["O", 0.0558, 0.4337, 0.9373], ["Si", 0.9981, 0.0597, 0.2485], ["O", 0.5439, 0.3738, 0.618], ["O", 0.3569, 0.0452, 0.6932], ["O", 0.7432, 0.9645, 0.6423], ["O", 0.7955, 0.4292, 0.9066], ["O", 0.709, 0.8758, 0.3868], ["Si", 0.5668, 0.9834, 0.0921], ["Si", 0.1437, 0.5378, 0.9642], ["Si", 0.8287, 0.8578, 0.9028], ["O", 0.6609, 0.3507, 0.0533], ["Tm", 0.2074, 0.0056, 0.0386], ["O", 0.047, 0.4656, 0.2637], ["O", 0.3173, 0.1654, 0.1379], ["O", 0.6753, 0.5088, 0.4341], ["O", 0.5953, 0.4163, 0.8479], ["Si", 0.7124, 0.5385, 0.3049], ["O", 0.8093, 0.9744, 0.9731], ["Si", 0.6423, 0.3306, 0.1869], ["Si", 0.8079, 0.0537, 0.0884], ["Tm", 0.7296, 0.1627, 0.641], ["O", 0.0835, 0.6602, 0.9637], ["O", 0.8982, 0.7696, 0.9769], ["O", 0.9267, 0.1442, 0.3245], ["O", 0.4936, 0.9215, 0.1903], ["O", 0.9094, 0.9986, 0.1644], ["Si", 0.6711, 0.4514, 0.9613], ["Si", 0.5181, 0.6374, 0.0109], ["O", 0.374, 0.2476, 0.5328], ["Tm", 0.909, 0.107, 0.8768], ["O", 0.739, 0.3534, 0.7015], ["Si", 0.0298, 0.7712, 0.0189], ["O", 0.9027, 0.0906, 0.6838], ["O", 0.0278, 0.7577, 0.158], ["O", 0.1185, 0.7441, 0.3603], ["O", 0.7025, 0.6751, 0.2851], ["Tm", 0.6438, 0.853, 0.5516], ["O", 0.8499, 0.17, 0.0409], ["O", 0.0533, 0.9438, 0.3021], ["O", 0.9067, 0.3434, 0.3972], ["Si", 0.4882, 0.0087, 0.6736], ["Si", 0.6776, 0.5984, 0.534], ["O", 0.76, 0.1914, 0.4707], ["O", 0.6845, 0.0327, 0.1439], ["Si", 0.2497, 0.215, 0.4816], ["O", 0.9379, 0.2913, 0.8171], ["O", 0.5066, 0.7239, 0.904], ["O", 0.2158, 0.3437, 0.2167], ["O", 0.0783, 0.1138, 0.9378], ["Si", 0.8793, 0.9565, 0.6684], ["Si", 0.4949, 0.6729, 0.6742], ["Tm", 0.391, 0.4468, 0.8603], ["Si", 0.174, 0.4747, 0.2192], ["Si", 0.4052, 0.82, 0.1512], ["Si", 0.4413, 0.2142, 0.0925], ["O", 0.9097, 0.7711, 0.3468], ["O", 0.1567, 0.2728, 0.8046], ["O", 0.7145, 0.8101, 0.8541], ["O", 0.6485, 0.5791, 0.0053], ["Si", 0.2631, 0.7484, 0.5862], ["O", 0.4259, 0.2872, 0.98], ["O", 0.5209, 0.2635, 0.193], ["Si", 0.026, 0.8115, 0.28], ["O", 0.2408, 0.563, 0.3054], ["O", 0.1131, 0.1243, 0.1939], ["O", 0.7031, 0.5477, 0.6554], ["O", 0.5843, 0.9024, 0.9871], ["O", 0.5067, 0.5505, 0.7319], ["Si", 0.2524, 0.6968, 0.3385], ["O", 0.3097, 0.7174, 0.46], ["O", 0.7506, 0.1962, 0.8345], ["O", 0.2385, 0.5263, 0.871], ["O", 0.4403, 0.5298, 0.0039], ["Tm", 0.1554, 0.472, 0.577], ["O", 0.2294, 0.8808, 0.6043], ["O", 0.5004, 0.944, 0.5581], ["Tm", 0.9945, 0.7146, 0.52], ["O", 0.7418, 0.2689, 0.2587], ["O", 0.1634, 0.3171, 0.4925], ["O", 0.3992, 0.2897, 0.7563], ["O", 0.9415, 0.8681, 0.5873], ["O", 0.5578, 0.1252, 0.6904], ["O", 0.4997, 0.0973, 0.0408], ["O", 0.2092, 0.0939, 0.5337]]}, "structure_after_r2scan": {"lattice_angstrom": [[11.771, -0.072, -0.044], [-0.072, 11.654, -0.006], [-0.044, -0.006, 12.153]], "sites_fractional": [["O", 0.5556, 0.6637, 0.5442], ["O", 0.0806, 0.8941, 0.0049], ["O", 0.9954, 0.5364, 0.4659], ["O", 0.2901, 0.1014, 0.8997], ["Si", 0.5738, 0.8331, 0.8567], ["Si", 0.769, 0.7653, 0.3675], ["Si", 0.8049, 0.3231, 0.8231], ["Si", 0.9499, 0.4639, 0.36], ["O", 0.2722, 0.1718, 0.351], ["O", 0.3636, 0.7072, 0.6625], ["O", 0.1504, 0.6688, 0.5885], ["Si", 0.8217, 0.2314, 0.3644], ["O", 0.7719, 0.6963, 0.4957], ["O", 0.9016, 0.912, 0.7999], ["Si", 0.0596, 0.3733, 0.8193], ["Tm", 0.46, 0.1493, 0.8528], ["Si", 0.622, 0.4454, 0.7115], ["O", 0.0591, 0.4514, 0.7131], ["O", 0.3224, 0.7753, 0.2501], ["Si", 0.1737, 0.1442, 0.8403], ["O", 0.1466, 0.0587, 0.7358], ["Si", 0.2264, 0.2094, 0.2336], ["O", 0.5089, 0.9488, 0.7993], ["Si", 0.4097, 0.3369, 0.6297], ["O", 0.4838, 0.7114, 0.1159], ["O", 0.3246, 0.444, 0.6268], ["Si", 0.2321, 0.0161, 0.6403], ["O", 0.1833, 0.5223, 0.1015], ["O", 0.6304, 0.4619, 0.2313], ["O", 0.8458, 0.5243, 0.2938], ["O", 0.572, 0.7734, 0.7168], ["O", 0.3216, 0.8797, 0.0625], ["O", 0.057, 0.4378, 0.9376], ["Si", 0.9956, 0.0623, 0.2479], ["O", 0.5467, 0.371, 0.6205], ["O", 0.3556, 0.048, 0.694], ["O", 0.7418, 0.9626, 0.643], ["O", 0.7983, 0.4294, 0.9091], ["O", 0.7084, 0.8803, 0.3914], ["Si", 0.5673, 0.9829, 0.0863], ["Si", 0.1465, 0.5409, 0.9726], ["Si", 0.8283, 0.8549, 0.9013], ["O", 0.6634, 0.3525, 0.0547], ["Tm", 0.2073, 0.0123, 0.0392], ["O", 0.0474, 0.4608, 0.2679], ["O", 0.3151, 0.1659, 0.1381], ["O", 0.6744, 0.5058, 0.4326], ["O", 0.5979, 0.4163, 0.8488], ["Si", 0.7114, 0.5389, 0.3069], ["O", 0.8133, 0.972, 0.9723], ["Si", 0.6417, 0.3314, 0.1849], ["Si", 0.8108, 0.0558, 0.0823], ["Tm", 0.7314, 0.1646, 0.6391], ["O", 0.0885, 0.6654, 0.9725], ["O", 0.8965, 0.764, 0.9732], ["O", 0.9213, 0.1415, 0.3249], ["O", 0.4972, 0.921, 0.1846], ["O", 0.9088, 0.0019, 0.1619], ["Si", 0.6734, 0.4523, 0.9618], ["Si", 0.5203, 0.6357, 0.0096], ["O", 0.3757, 0.2443, 0.5343], ["Tm", 0.9115, 0.1054, 0.8739], ["O", 0.742, 0.3564, 0.7062], ["Si", 0.0249, 0.7721, 0.025], ["O", 0.9034, 0.0918, 0.6834], ["O", 0.0156, 0.7554, 0.1602], ["O", 0.1179, 0.7453, 0.3557], ["O", 0.6986, 0.6773, 0.2893], ["Tm", 0.6399, 0.8526, 0.5504], ["O", 0.8552, 0.1724, 0.0339], ["O", 0.0515, 0.9452, 0.2993], ["O", 0.9004, 0.342, 0.3976], ["Si", 0.4855, 0.0065, 0.6747], ["Si", 0.6766, 0.5943, 0.5323], ["O", 0.7547, 0.1867, 0.4688], ["O", 0.6861, 0.0358, 0.1346], ["Si", 0.2523, 0.2114, 0.4788], ["O", 0.9413, 0.2937, 0.8166], ["O", 0.5039, 0.7199, 0.9028], ["O", 0.2243, 0.3461, 0.2249], ["O", 0.0822, 0.1164, 0.9343], ["Si", 0.8785, 0.9555, 0.6701], ["Si", 0.4942, 0.6692, 0.6714], ["Tm", 0.3909, 0.4425, 0.8633], ["Si", 0.1748, 0.4755, 0.2242], ["Si", 0.4043, 0.8195, 0.1486], ["Si", 0.4387, 0.2147, 0.0888], ["O", 0.908, 0.7734, 0.3496], ["O", 0.1642, 0.2799, 0.8108], ["O", 0.712, 0.8081, 0.8537], ["O", 0.6534, 0.5829, 0.0042], ["Si", 0.2634, 0.7494, 0.5821], ["O", 0.4226, 0.2855, 0.9775], ["O", 0.5177, 0.2655, 0.1875], ["Si", 0.0227, 0.8109, 0.2788], ["O", 0.2424, 0.5655, 0.3084], ["O", 0.1114, 0.1302, 0.1977], ["O", 0.7037, 0.5479, 0.6521], ["O", 0.5826, 0.9036, 0.9817], ["O", 0.5078, 0.5474, 0.732], ["Si", 0.2536, 0.7019, 0.3384], ["O", 0.3099, 0.729, 0.4571], ["O", 0.7523, 0.1947, 0.833], ["O", 0.2443, 0.5325, 0.8847], ["O", 0.4485, 0.5208, 0.0048], ["Tm", 0.1546, 0.4692, 0.5746], ["O", 0.226, 0.8802, 0.6096], ["O", 0.4929, 0.9394, 0.5627], ["Tm", 0.9932, 0.7156, 0.5153], ["O", 0.7376, 0.2661, 0.2582], ["O", 0.165, 0.3139, 0.4863], ["O", 0.4021, 0.2866, 0.7552], ["O", 0.9414, 0.8669, 0.5912], ["O", 0.5604, 0.1224, 0.6904], ["O", 0.497, 0.097, 0.0389], ["O", 0.2084, 0.0907, 0.5326]]}, "run_times": ["r²SCAN and HSE06 on the channel's crystal in our DFT code (8 atoms): 118 s on 16 vCPUs (AMD EPYC).", "melt, quench and vibrations of the glass with PET-MAD, 6 runs (116 atoms): 1,670 to 2,416 s each on 4 vCPUs (AMD EPYC, Intel Xeon).", "r²SCAN relaxation of the glass in our DFT code, 6 runs (116 atoms): 146 to 759 s each on 16 vCPUs (AMD EPYC, Intel Xeon).", "levels of the glass in our DFT code, once with HSE06 and twice with dielectric-dependent PBE0, 6 runs (116 atoms): 254 to 1,258 s each on 16 vCPUs (AMD EPYC, Intel Xeon).", "melt and quench of the insulator on the channel with PET-MAD, 10 runs (274 atoms): 614 to 1,724 s each on 16 vCPUs (AMD EPYC, Intel Xeon).", "r²SCAN relaxation of the stack in our DFT code, 10 runs (274 atoms): 317 to 895 s each on 16 vCPUs (AMD EPYC, Intel Xeon)."]}